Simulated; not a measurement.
{"formula": "Rb2Cd2PoO6", "space_group": "C2/m", "property": "refractive index and optical absorption", "method": {"name": "r²SCAN by independent particles, moved to HSE06's gap, without excitons, local fields, phonons or spin–orbit coupling", "program": "dft", "known_error": "In our tests on 54 crystals with direct gaps over 1.2 eV, it missed the refractive index measured below the gap by 3% on average, while Abbe numbers were about a quarter too high, and absorption near the edge was often only half the measured."}, "notes": ["If p, d or f levels of Po form a band edge, spin–orbit coupling mixes them, which can brighten a weak or forbidden transition, though not one that parity forbids, and can shrink the spread between polarisations.", "The onsets share the error of HSE06's gap. In our tests on 31 oxides and halides of Zn, Cd, Ga, In, Ge, Sn or Sb, HSE06's gap was nearly always narrower than the measured one, by 0.55 eV on average.", "The remaining notes are on the crystal's structure and ground state.", "Nearly all the compounds of Po from which the hull is built are copies of like elements' compounds, so a missing competing phase is likelier than usual.", "The gap of an oxide of Zn, Cd, In or tetravalent Sn in r²SCAN is often half the real one."], "structure": {"cell": {"a": 5.892, "b": 9.971, "c": 6.909, "beta": 108.87}, "sites": [["Rb", "4g", 0, 0.1767, 0], ["Cd", "4h", 0, 0.3356, 0.5], ["Po", "2c", 0, 0, 0.5], ["O", "4i", 0.2304, 0, 0.3282], ["O", "8j", 0.2108, 0.1507, 0.675]], "relaxed_in": "r²SCAN", "starting_structure": "a guess, made by putting other elements into another crystal's structure, with its cell estimated from like compounds, by learned potentials and a fit to DFT's volumes"}, "values": {"refractive_index_at_long_wavelengths": 1.89, "electronic_permittivity": 3.58, "refractive_index_at_589_nm": 1.96, "refractive_index_at_589_nm_by_polarisation": {"nearly perpendicular to the ab plane": 1.9, "at 5° from a": 1.98, "along b": 1.99}, "birefringence_at_long_wavelengths": 0.081, "birefringence_at_589_nm": 0.092, "abbe_number": null, "onset_of_direct_absorption_at_1_per_μm_eV": 3.09, "onset_above_band_gap_eV": 0.64, "onset_of_direct_absorption_at_10_per_μm_eV": 3.71, "direct_absorption_at_589_nm_per_μm": 0, "efficiency_of_an_ideal_solar_cell_0.5_μm_thick_by_direct_absorption_percent": 4.5}, "ground_state": {"method": "r²SCAN", "program": "dft", "energy_above_hull_meV_per_atom": 0, "magnetic_order": "none"}, "notes_on_the_results": {"notes": ["Every transition is moved up by 0.99 eV, which makes the least direct gap 2.47 eV, as in HSE06. That is also its band gap, to within 0.02 eV.", "The transition across r²SCAN's least direct gap, at Γ, is forbidden or nearly so: its Kane energy 2|p|²/m is under 0.01 eV. The first transition at that point whose mean Kane energy is 1 eV or more lies 0.97 eV higher.", "Direct absorption that is under 1 per μm, but can still matter in a thick piece, begins at the least direct gap of 2.47 eV.", "Some polarisation reaches 1 per μm at 2.96 eV, and at 3.36 eV all of them do, a spread of 0.40 eV. The first polarisation lies along b and the last along c, 90° apart.", "Up to 9 eV, the mean ε₂, smoothed by 0.1 eV, has peaks of 2.8 at 4.2 eV, 0.89 at 5.2 eV and 6.5 at 7.2 eV.", "The mean index rises by 0.0616 from 656 to 486 nm, for an Abbe number of 15.5, which doesn't count, since the crystal absorbs at or near those wavelengths.", "Sunlight (AM1.5G) offers 6.9 mA/cm² above the band gap of 2.45 eV, of which a film 500 nm thick on a mirror, with no reflection at its front, absorbs 2.3. With only the radiative loss of a perfect absorber with that gap, a film's efficiency would be 4.5%."]}, "run_times": {"this_property": ["HSE06 single point with band energies (11 atoms, 100 k-points, bands at 6 k-points): 53 s on 16 vCPUs (Intel Xeon).", "r²SCAN single point with independent-particle optics, 2 runs (11 atoms, 100 k-points): 42 s (1 k-point for the optics, 16 empty bands) and 12 min (39 empty bands, k·p interpolation between the k-points) on 4 vCPUs (Intel Xeon).", "Together these used 66 vCPU-minutes."]}}